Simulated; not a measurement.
{"formula": "NaLaSe4", "space_group": "P4/nbm", "property": "relaxed structure and formation energy", "method": {"name": "r²SCAN+rVV10", "program": "dft", "known_error": "On compounds with a large volume per atom in our tests, it missed measured formation enthalpies by 0.06 eV per atom and volumes by 1.7% on average. Its competing phases and elements may have used any of our builds. Put on one zero, their energies agreed within 0.13 meV per atom in nine of ten, but about one magnetic run in fifty ended in another state."}, "notes": ["A learned potential took the relaxation's first steps, and DFT finished it. No distortion of lower symmetry was looked for, except any that an order of spins or orbitals brings, so the crystal may be unstable against one.", "The hull is built from a list of measured and predicted phases of these elements, in the same method. Most of those were relaxed by a learned potential and then loosely by DFT, which in a few left the potential's cell as it was.", "The formation energy is relative to bcc Na, double hcp La and trigonal Se.", "Our list of phases has no other structure of this formula, so none was compared."], "caution": "Some of these results are doubtful; see the notes after them.", "values": {"formation_energy_eV_per_atom": -1.346, "energy_above_hull_meV_per_atom": 14, "cohesive_energy_eV_per_atom": 4.04, "band_gap_eV": 1.02, "gap_is_direct": false, "least_direct_gap_eV": 1.61, "density_g_per_cm3": 5.16, "volume_Å3_per_atom": 25.61, "magnetic_order": "none", "dimensions_of_bonding": 3, "is_polar": false, "nearest_neighbours_Å": {"Se–Se": 2.39, "La–Se": 3.1, "Na–Se": 3.15}, "neighbours": {"Na": "8 Se at 3.15 Å [distorted NaSe₈ square antiprism]", "La": "8 Se at 3.10 Å [LaSe₈ square antiprism]", "Se": "1 Se at 2.39 Å, 2 La at 3.10 Å and 2 Na at 3.15 Å"}, "shortest_distances_of_other_pairs_Å": {"Na–La": 3.82}, "lowest_mixture_of_other_formulas": [{"formula": "LaSe2", "space_group": "P2_1/c", "share_of_atoms": 0.5, "formation_energy_eV_per_atom": -2.043, "structure_is_from": "the Materials Project"}, {"formula": "Na2Se3", "space_group": "Pnma", "share_of_atoms": 0.278, "formation_energy_eV_per_atom": -0.809, "structure_is_by_analogy": true}, {"formula": "NaSe3", "space_group": "C2/c", "share_of_atoms": 0.222, "formation_energy_eV_per_atom": -0.513, "structure_is_by_analogy": true}], "energy_above_that_mixture_meV_per_atom": 14}, "structure": {"origin_choice": 2, "cell": {"a": 6.34, "c": 7.645}, "sites": [["Na", "2a", 0.25, 0.25, 0], ["La", "2b", 0.25, 0.25, 0.5], ["Se", "8m", 0.1165, 0.8835, 0.2552]], "relaxed_in": "r²SCAN+rVV10", "before_relaxation": {"source": "a calculated one, made by putting other elements into a structure from the Materials Project or the Crystallography Open Database and relaxing it with the learned potential PET-OMat", "space_group": "P4/nbm", "origin_choice": 2, "cell": {"a": 6.365, "c": 7.878}, "sites": [["Na", "2a", 0.25, 0.25, 0], ["La", "2b", 0.25, 0.25, 0.5], ["Se", "8m", 0.115, 0.885, 0.2591]]}}, "notes_on_the_results": {"notes": ["Through its 8 Se, Na shares faces with 2 La, edges with 4 Na, and corners with 8 La. Through its 8 Se, La shares faces with 2 Na, edges with 4 La, and corners with 8 Na.", "No moments survive from a start with parallel spins.", "The band gap is indirect, from Γ to a point near k = (0.27, 0.27, 0). The least direct gap lies at a point near k = (0.26, 0.26, 0). Here k is in the reciprocal axes of the conventional cell.", "At its size, the gap in r²SCAN+rVV10 is typically 20 to 40% too narrow, by our tests, and can be under half the real one."]}, "run_times": {"relaxation_and_ground_state": ["The learned potential PET-MAD, first guess at the structure, which DFT may not use (12 atoms): 11 s on 4 vCPUs (AMD EPYC).", "r²SCAN+rVV10 single point, 2 runs (12 atoms): 7 s (36 k-points, spin-polarised) and 16 s (150 k-points) on 4 vCPUs (Intel Xeon 6975P-C).", "r²SCAN+rVV10 relaxation (12 atoms, 36 k-points, 6 steps): 12 s on 4 vCPUs (Intel Xeon 6975P-C).", "r²SCAN+rVV10 single point with band energies, 5 runs (12 atoms, 36 k-points): from 8 s (bands at 10 k-points) to 24 s (bands at 28 k-points) on 4 vCPUs (Intel Xeon), summing to 77 s.", "Together these used 8.2 vCPU-minutes."]}}